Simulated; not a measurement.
{"layers_of": "(CH3)3CN", "formula": "C4H9N", "series": "Only the coverage changes.", "face": "tetragonal MoSi₂(110)", "about": "Part of a network of reactions for the thermal atomic layer deposition of MoSi2 on itself. The slab was cut from the crystal at rev-vdW-DF2's lattice (a = 3.215, c = 7.867 Å), and is 6.8 Å thick, with its lowest 50% of atoms held and Mo and Si outermost. In rev-vdW-DF2 its surface energy is 8% above that of the lowest face that was tried, (112), at chemical potentials midway between those of the film's equilibria with its two neighbouring solids. In rev-vdW-DF2's tests of this slab with Cl, CO and an adatom, a finer k-mesh than the energies' moved an energy of adsorption by up to 0.005 eV (0.2%), a wider cell (where the site was the same) by 0.007 eV (0.3%), and more held layers by 0.04 eV (2.1%), where the percentages are of those energies' mean size. The film is taken to be this form of the crystal, though it may grow in another, or be amorphous.", "method": "Plane-wave PAW DFT in our DFT code. rev-vdW-DF2 made the structures and vibrations, from starts that learned potentials proposed, and r²SCAN+rVV10, optB88-vdW and RPBE are single points on those structures. optB88-vdW is close kin to rev-vdW-DF2, so their agreement shows little. RPBE has no dispersion, so it binds large fragments too weakly, to the slab and to each other. A star marks what is adsorbed. Energies are electronic, with no zero-point energy unless they say so. PET-MAD ran with D3 dispersion. The slab is Mo36Si72, with its lowest 54 atoms held, in a cell of 1.61 nm² by 25 Å, with a dipole correction. Its k-mesh is 2×2 shifted for structures and 3×3 shifted for energies, which are extrapolated from a Gaussian smearing of 0.2 eV. Each energy had a search for lower electronic states. rev-vdW-DF2's also tested for a magnet, and the other methods have spin only where it found one. Each layer is the lowest that was found with every copy whole and touching the slab, and with no atom of the slab over about 1.8 Å from its site. It has to repeat with the cell, so an order that doesn't fit is missed. Copies may not come within bonding distance, of about 1.25 single bonds, except by metal, Si or B atoms, or as bare P. Nothing here tests a layer against breaking up, or against a compound of the film. The cell holds only a few copies, and some counts can't pack evenly in it. So where the binding jumps, and by how much, depends on the cell as well as on the ligand. ", "known_errors": ["Against 9 binding energies of H, O and small molecules on Ru, Rh and Ir, derived from measurements, the mean absolute error was 0.33 eV (29% of the mean size) in rev-vdW-DF2, 0.49 (43%) in r²SCAN+rVV10, 0.33 (29%) in optB88-vdW and 0.29 (25%) in RPBE. In rev-vdW-DF2, all of them were too strong. RPBE's error is mostly that of NH₃ and two alkanes, which it binds too weakly or not at all. In rev-vdW-DF2, 7 differences between them of over 0.2 eV (0.61 on average) were 25% off, and 100% had the right sign. So rev-vdW-DF2 missed our pass mark (0.2 eV and 25%, with differences under 50% off and 85% right in sign). Trends between faces are barely tested. No measured case had a halogen, a precursor or a large ligand, or was on Mo or a compound.", "Against the 7 densest layers seen in vacuum on Ru and Rh, the mean absolute error was 0.10 of a layer (17% of the mean size) in rev-vdW-DF2, 0.14 (23%) in r²SCAN+rVV10, 0.10 (17%) in optB88-vdW and 0.08 (14%) in RPBE. Ours end where one more molecule binds by under 30 kT, partly at assumed temperatures, and Cl's and Br's were 56% and 31% too dense in rev-vdW-DF2, though slow sticking may limit the measured ones. Against 2 measured falls of binding with coverage on Ru, the mean absolute error was 0.18 eV (41% of the mean size) in rev-vdW-DF2, 0.15 (34%) in r²SCAN+rVV10, 0.18 (40%) in optB88-vdW and 0.07 (16%) in RPBE. So rev-vdW-DF2 met our pass mark (20% in the layers, and 0.2 eV and 50% in the falls). No measured case was of a large ligand, or on Mo or a compound.", "For 42 random fragments and faces, a search twice as long from another seed differed by 0.010 eV a copy on average over 216 counts (4% of their mean change with coverage), and 0.24 at worst, where no atom of the slab had moved by over 0.8 Å. Where one had, it was 0.037 eV a copy on average over 69 counts (11% of their mean change with coverage), and 0.23 at worst.", "In 54 random cases with no spin in the narrower cells, VASP's r²SCAN+rVV10 gave the changes in a copy's mean energy with coverage within 0.011 eV of this program's on average (2.4% of their mean size), and 0.05 eV at worst."], "search": "At each count the learned potential PET-MAD began 80 to 96 relaxations, of ordered and random arrangements and of changes to the lowest. Another learned potential also ranked the lowest, with short anneals. DFT relaxed up to 4 of each count, and a lower one may exist.", "reaction": "4 CH4(g) + NH3(g) → (CH3)3CN* + 5 H2(g)", "how_to_read": "A further copy's energy is the mean for those added since the row before. Structures have z from the clean slab's highest atom, and leave out H. Distances between copies leave out H.", "clean_face_in_rev-vdW-DF2": {"sides_Å": [[13.63, 0.0], [-6.8, 11.81]], "repeats_of_its_smallest_cell": 9, "work_function_eV": 4.45, "highest_atoms_Å": "Si -3.42 7.22 -2.26; Si -1.15 3.29 -2.26; Si 1.13 7.23 -2.26; Si -5.68 11.16 -2.26; Si 3.40 3.29 -2.26; Si 5.67 7.23 -2.26; Si -1.14 11.16 -2.26; Si 7.94 3.29 -2.26; Si 3.40 11.16 -2.26; Si -1.11 8.52 -2.26; Si 1.15 4.58 -2.26; Si 3.43 8.52 -2.26; Si 3.42 0.65 -2.26; Si 5.70 4.58 -2.26; Si 7.97 8.52 -2.26; Si 7.97 0.65 -2.26; Si 10.24 4.58 -2.26; Si 12.51 0.65 -2.26; Mo -3.40 9.84 -2.31; Mo -1.13 5.90 -2.31; Mo 1.14 9.84 -2.31; Mo 1.14 1.97 -2.31; Mo 3.41 5.90 -2.31; Mo 5.69 9.84 -2.31; Mo 5.68 1.97 -2.31; Mo 7.96 5.90 -2.31; Mo 10.22 1.97 -2.31; Si -2.30 9.20 0.00; Si -0.03 5.27 0.00; Si 2.25 9.21 0.00; Si 2.24 1.33 0.00; Si 4.51 5.27 0.00; Si 6.79 9.20 0.00; Si 6.78 1.33 0.00; Si 9.06 5.27 0.00; Si 11.33 1.33 0.00; Si -2.23 6.54 0.00; Si 0.04 2.60 0.00; Si 2.31 6.54 0.00; Si -4.50 10.48 0.00; Si 4.58 2.60 0.00; Si 6.85 6.54 0.00; Si 0.04 10.48 0.00; Si 9.12 2.60 0.00; Si 4.59 10.48 0.00; Mo -4.54 7.87 -0.11; Mo -2.27 3.94 -0.11; Mo 0.01 7.87 -0.11; Mo 0.00 0.00 -0.11; Mo 2.27 3.94 -0.11; Mo 4.55 7.87 -0.11; Mo 4.54 0.00 -0.11; Mo 6.82 3.94 -0.11; Mo 9.09 0.00 -0.11"}, "layers": [{"copies": 1, "per_nm²": 0.6, "each_further_copy_eV": {"rev-vdW-DF2": 1.22, "r²SCAN+rVV10": 1.49, "optB88-vdW": 1.14, "RPBE": 3.13, "range": "1.99 eV, 114% of their mean size (0.35 eV without RPBE)", "signs": "agree"}, "in_rev-vdW-DF2": {"copies_by_their_bonds": {"N to 1 Mo and 2 Si": 1}, "bonds_to_the_slab_Å": {"N–Mo": "2.44", "N–Si": "1.85"}, "mean_bader_charge_e": -1.39, "work_function_eV": 4.03, "largest_move_of_a_slab_atom_Å": 0.12, "structure_Å": "C 2.58 2.37 3.23; C 1.19 2.08 2.67; C 0.19 3.12 3.19; C 0.74 0.67 3.07; N 1.24 2.15 1.17"}}, {"copies": 2, "per_nm²": 1.2, "each_further_copy_eV": {"rev-vdW-DF2": 1.3, "r²SCAN+rVV10": 1.59, "optB88-vdW": 1.2, "RPBE": 3.22, "range": "2.02 eV, 111% of their mean size (0.39 eV without RPBE)", "signs": "agree"}, "mean_of_all_copies_eV": {"rev-vdW-DF2": 1.26, "r²SCAN+rVV10": 1.54, "optB88-vdW": 1.17, "RPBE": 3.17}, "in_rev-vdW-DF2": {"copies_by_their_bonds": {"N to 1 Mo and 2 Si": 2}, "bonds_to_the_slab_Å": {"N–Mo": "2.44", "N–Si": "1.84 to 1.85"}, "to_the_nearest_other_copy_Å": "4.91", "mean_bader_charge_e": -1.39, "work_function_eV": 3.7, "largest_move_of_a_slab_atom_Å": 0.12, "structure_Å": "C 2.07 0.84 3.20; C 1.05 1.86 2.67; C -0.34 1.53 3.21; C 1.46 3.28 3.08; N 1.03 1.79 1.17; C 2.62 10.32 3.22; C 1.23 9.96 2.67; C 0.19 10.95 3.20; C 0.85 8.53 3.08; N 1.26 10.02 1.17"}}, {"copies": 3, "per_nm²": 1.9, "each_further_copy_eV": {"rev-vdW-DF2": 1.37, "r²SCAN+rVV10": 1.69, "optB88-vdW": 1.26, "RPBE": 3.3, "range": "2.04 eV, 107% of their mean size (0.43 eV without RPBE)", "signs": "agree"}, "mean_of_all_copies_eV": {"rev-vdW-DF2": 1.3, "r²SCAN+rVV10": 1.59, "optB88-vdW": 1.2, "RPBE": 3.22}, "in_rev-vdW-DF2": {"copies_by_their_bonds": {"N to 1 Mo and 2 Si": 3}, "bonds_to_the_slab_Å": {"N–Mo": "2.37 to 2.50", "N–Si": "1.84 to 1.86"}, "to_the_nearest_other_copy_Å": "4.90 to 5.30", "mean_bader_charge_e": -1.4, "work_function_eV": 3.44, "largest_move_of_a_slab_atom_Å": 0.12, "structure_Å": "C 10.59 0.45 3.23; C 10.12 1.80 2.68; C 8.72 2.13 3.20; C 11.11 2.91 3.08; N 10.09 1.74 1.18; C -3.64 11.33 3.21; C -3.35 9.92 2.67; C -2.00 9.43 3.19; C -4.46 8.95 3.12; N -3.33 9.96 1.18; C 3.03 7.42 3.24; C 3.52 6.09 2.68; C 4.92 5.78 3.20; C 2.55 4.96 3.07; N 3.56 6.16 1.18"}}, {"copies": 4, "per_nm²": 2.5, "each_further_copy_eV": {"rev-vdW-DF2": 2.1, "r²SCAN+rVV10": 2.4, "optB88-vdW": 1.94, "RPBE": 4.54, "range": "2.60 eV, 95% of their mean size (0.46 eV without RPBE)", "signs": "agree"}, "mean_of_all_copies_eV": {"rev-vdW-DF2": 1.5, "r²SCAN+rVV10": 1.79, "optB88-vdW": 1.38, "RPBE": 3.55}, "in_rev-vdW-DF2": {"copies_by_their_bonds": {"N to 1 Mo and 2 Si": 3, "N to 2 Mo and 2 Si": 1}, "bonds_to_the_slab_Å": {"N–Mo": "2.25 to 2.56", "N–Si": "1.82 to 1.90"}, "to_the_nearest_other_copy_Å": "3.71 to 3.84", "mean_bader_charge_e": -1.41, "work_function_eV": 3.21, "largest_move_of_a_slab_atom_Å": 0.21, "structure_Å": "C 3.02 7.85 3.15; C 3.50 6.46 2.70; C 4.88 6.20 3.30; C 2.47 5.41 3.16; N 3.60 6.40 1.22; C -4.00 10.75 3.34; C -3.66 9.42 2.67; C -2.34 8.86 3.21; C -4.79 8.42 2.95; N -3.53 9.64 1.18; C 11.27 2.87 3.02; C 12.43 1.98 2.57; C 12.23 0.55 3.08; C 13.74 2.54 3.13; N 12.47 1.96 1.04; C 6.31 0.54 3.19; C 5.89 1.92 2.68; C 6.99 2.92 3.04; C 4.56 2.35 3.31; N 5.72 1.88 1.19"}}, {"copies": 5, "per_nm²": 3.1, "each_further_copy_eV": {"rev-vdW-DF2": 2.59, "r²SCAN+rVV10": 2.95, "optB88-vdW": 2.45, "RPBE": 5.2, "range": "2.75 eV, 83% of their mean size (0.50 eV without RPBE)", "signs": "agree"}, "mean_of_all_copies_eV": {"rev-vdW-DF2": 1.72, "r²SCAN+rVV10": 2.02, "optB88-vdW": 1.6, "RPBE": 3.88}, "in_rev-vdW-DF2": {"copies_by_their_bonds": {"N to 1 Mo and 2 Si": 4, "N to 2 Mo and 2 Si": 1}, "bonds_to_the_slab_Å": {"N–Mo": "2.25 to 2.61", "N–Si": "1.82 to 1.89"}, "to_the_nearest_other_copy_Å": "3.30 to 3.42", "mean_bader_charge_e": -1.41, "work_function_eV": 3.1, "largest_move_of_a_slab_atom_Å": 0.18, "structure_Å": "C 2.62 7.35 3.14; C 3.02 5.94 2.70; C 4.27 5.48 3.46; C 1.87 4.98 3.02; N 3.28 5.93 1.21; C 9.70 1.37 3.34; C 10.56 2.50 2.75; C 10.01 3.84 3.23; C 12.02 2.41 3.19; N 10.50 2.44 1.26; C -1.31 6.84 3.15; C -2.30 7.84 2.58; C -1.95 9.22 3.12; C -3.74 7.50 2.97; N -2.21 7.85 1.05; C 6.25 8.45 3.17; C 6.06 9.89 2.68; C 4.84 10.52 3.35; C 7.31 10.71 3.06; N 5.86 9.90 1.20; C 6.38 2.98 2.88; C 5.54 1.71 2.67; C 4.14 1.82 3.27; C 6.25 0.52 3.31; N 5.43 1.52 1.21"}}, {"copies": 6, "per_nm²": 3.7, "each_further_copy_eV": {"rev-vdW-DF2": 4.79, "r²SCAN+rVV10": 4.97, "optB88-vdW": 4.8, "RPBE": 8.14, "range": "3.35 eV, 59% of their mean size (0.18 eV without RPBE)", "signs": "agree"}, "mean_of_all_copies_eV": {"rev-vdW-DF2": 2.23, "r²SCAN+rVV10": 2.51, "optB88-vdW": 2.13, "RPBE": 4.59}, "in_rev-vdW-DF2": {"copies_by_their_bonds": {"H to 1 Mo; N to 1 Mo and 2 Si": 3, "N to 2 Mo and 2 Si": 3}, "bonds_to_the_slab_Å": {"H–Mo": "2.09", "N–Mo": "2.28 to 2.62", "N–Si": "1.86 to 1.88"}, "to_the_nearest_other_copy_Å": "3.11", "mean_bader_charge_e": -1.4, "work_function_eV": 3.0, "largest_move_of_a_slab_atom_Å": 0.13, "structure_Å": "C 8.37 4.91 3.64; C 7.89 5.99 2.66; C 8.98 7.06 2.58; C 6.61 6.61 3.21; N 7.70 5.51 1.26; C -0.20 10.55 3.20; C 1.07 9.93 2.66; C 1.56 8.85 3.64; C 2.16 11.00 2.58; N 0.89 9.44 1.26; C 1.55 0.98 3.64; C 1.07 2.05 2.66; C 2.16 3.12 2.58; C -0.21 2.68 3.21; N 0.88 1.57 1.26; C 5.40 3.63 3.01; C 5.75 2.18 2.71; C 4.79 1.25 3.48; C 7.19 1.96 3.17; N 5.68 2.00 1.21; C -2.02 5.19 3.48; C -1.06 6.12 2.71; C 0.38 5.90 3.17; C -1.41 7.57 3.01; N -1.13 5.93 1.21; C 7.20 9.83 3.17; C 5.76 10.06 2.71; C 5.41 11.50 3.01; C 4.80 9.13 3.48; N 5.69 9.87 1.21"}}], "denser_layers": "The search stopped once further copies bound over 3.5 eV more weakly than a lone one on PET-MAD. Beyond 5 in the cell further copies bind over 3.5 eV more weakly than a lone one in rev-vdW-DF2, so those rows are forced packings. A real layer may saturate well before that.", "whether_the_methods_agree_on_further_copies": {"margin_eV": 0.05, "on_each_member's_sign": {"agree": 6, "disagree": 0}, "on_each_pair's_order": {"agree": 15, "disagree": 0}}, "run_times": ["a search for a fragment's layers with the learned potential PET-MAD (192 atoms): 2,687 s on 16 vCPUs (AMD EPYC).", "anneals by molecular dynamics, and relaxations with a learned potential, and not DFT, 6 runs (122 to 192 atoms): 99 to 127 s each on one shared H100.", "relaxations with a learned potential, and not DFT, 6 runs (122 to 192 atoms): 2 to 4 s each on one shared H100.", "rev-vdW-DF2 relaxation of a slab in our DFT code, 24 runs (108 to 192 atoms): 53 to 1,103 s each on 16 vCPUs (AMD EPYC, Intel Xeon).", "rev-vdW-DF2 single point on a slab in our DFT code, with a search for lower electronic states, 8 runs (108 to 192 atoms): 39 to 1,978 s each on 16 vCPUs (AMD EPYC, Intel Xeon).", "r²SCAN+rVV10 single point on a slab in our DFT code, with a search for lower electronic states, 7 runs (108 to 192 atoms): 312 to 1,010 s each on 16 vCPUs (AMD EPYC, Intel Xeon).", "optB88-vdW single point on a slab in our DFT code, with a search for lower electronic states, 7 runs (108 to 192 atoms): 76 to 376 s each on 16 vCPUs (AMD EPYC, Intel Xeon).", "RPBE single point on a slab in our DFT code, with a search for lower electronic states, 7 runs (108 to 192 atoms): 65 to 210 s each on 16 vCPUs (AMD EPYC, Intel Xeon)."]}